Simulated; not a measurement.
{"material": "amorphous Ga₂₃Ge₈Te₄₈Se₂₁", "family": "selector and phase-change alloys", "design": {"base": "Te", "second": "Ge", "second_percent": 8, "third": "Ga", "third_percent": 23, "fourth": "Se", "fourth_percent": 21}, "nominal_atomic_percent": {"Ga": 23.0, "Ge": 8.0, "Se": 21.0, "Te": 48.0}, "method": "One cell of this glass, which learned potentials quenched from the melt and DFT then relaxed. One cell's values scatter about the glass's. The melts were cooled under a load, which was chosen to bring six trial glasses near their measured densities. So fast a quench leaves more disorder than a real glass has, and the composition may really crystallise or unmix. VASP then calculated the cells in r²SCAN+rVV10 at one k-point, without spin. A cell counts as relaxed if no force is over 0.15 eV/Å. A learned potential proposes how the ions follow a strain or a field, and directions in which it slides are pinned. That can leave one cell's modulus a fifth too high. The moduli are Voigt's averages, an upper bound. Neighbours are counted within 0.4 Å of the sum of their covalent radii but not across four-membered rings, and their means are over the atoms. The mean bond length averages each kind of bond's median. The formation energy is from the elements' crystals and molecules, whose runs had their own cutoff and k-meshes, with no correction. The electrons' responses are plain r²SCAN's. The spectrum is of independent electrons on a finer mesh, with the empty bands raised by HSE06's shift. Tauc's line is fitted where α is 100,000 to 400,000 per cm. The index is at 1550 nm, from that spectrum alone. The index leaves out the defects' absorption, below the Tauc gap or under 0.25 eV in r²SCAN. A nearly gapless cell's index can be a fifth from the others'.", "check_against_measurements": {"summary": "Against measurements on chalcogenide films and glasses, this method's mean error, and its root-mean-square error in a change, were: density 3% low and 4% (32 cases, and 1 with no value); Young's modulus 14% low and 20% (32 cases); index 7% high and 11% (18 cases); dielectric constant κ 4% high and 24% (8 cases, and 2 with no value); Tauc gap 22% low and 29% (27 cases). Over amorphous materials of all sorts, they were 1% high and 2% for 50 bond lengths, and 1% high and 13% for 53 coordination numbers. Between like materials the Tauc gap did no better than predicting no change. There were too few cases to judge dielectric constant κ. No formation energy or thermal conductivity was compared.", "properties": {"density": {"bar": "met", "least_change_taken_as_resolved": "10%"}, "Young's modulus": {"bar": "missed, with an error in a change of 20%, against a bar of 13% and 44% for predicting no change", "least_change_taken_as_resolved": "22%"}, "refractive index": {"bar": "missed, with an error in a change of 11%, against a bar of 3.5% and 22% for predicting no change", "least_change_taken_as_resolved": "13%"}, "mean bond length": {"bar": "missed, with an error in a change of 2.7% among films, against a bar of 2% and 22% for predicting no change", "least_change_taken_as_resolved": "4%"}, "mean coordination number": {"bar": "missed, with an error in a change of 13% (15% among films), against a bar of 10% and 69% for predicting no change", "least_change_taken_as_resolved": "17%"}}, "failed": {"Tauc gap, between like materials": "an error in a change of 29%, against a bar of 9% and 24% for predicting no change"}}, "atoms_in_the_cell": {"Ga": 22, "Ge": 8, "Se": 21, "Te": 47}, "density_g_per_cm3": 5.23, "youngs_modulus_gpa": 26.909, "mean_coordination": 2.918, "mean_bond_length_angstrom": 2.617, "formation_energy_ev_per_atom": -0.231, "static_dielectric_constant": 23.61, "refractive_index": 3.702, "tauc_gap_ev": 0.713, "bulk_modulus_gpa": 19.414, "shear_modulus_gpa": 10.603, "electronic_dielectric_constant": 12.906, "hse06_gap_between_levels_at_gamma_ev": 0.819, "failures": [], "structure_from_the_learned_potential": {"cubic_cell_side_angstrom": 14.553, "positions_angstrom": {"Ga": [[6.388, 10.398, 6.936], [4.517, 10.208, 14.417], [2.504, 0.963, 6.671], [11.455, 9.685, 8.199], [13.566, 3.344, 14.091], [4.395, 2.662, 2.158], [2.184, 0.263, 0.012], [2.665, 8.982, 7.417], [11.029, 4.529, 2.094], [0.647, 5.362, 2.547], [3.726, 10.752, 5.138], [9.053, 2.32, 8.413], [7.135, 11.632, 12.558], [9.807, 11.375, 5.117], [5.414, 7.355, 5.734], [1.115, 9.159, 1.565], [12.901, 4.271, 5.107], [10.913, 11.572, 11.731], [6.47, 2.92, 10.972], [3.107, 3.49, 9.552], [4.143, 4.089, 5.668], [8.373, 11.396, 8.889]], "Ge": [[8.26, 14.458, 11.253], [11.912, 0.49, 5.91], [12.027, 7.713, 4.395], [1.856, 11.937, 11.976], [1.081, 0.443, 10.679], [12.333, 10.0, 1.585], [5.103, 6.572, 2.3], [14.465, 12.016, 13.564]], "Se": [[2.905, 14.083, 12.336], [1.971, 3.129, 5.78], [5.859, 12.178, 14.406], [12.706, 13.047, 12.338], [0.054, 5.929, 4.738], [13.192, 5.15, 1.122], [2.83, 10.79, 1.456], [4.19, 3.404, 11.765], [5.893, 9.518, 4.706], [2.019, 9.138, 5.13], [3.747, 6.135, 4.438], [9.211, 12.959, 12.883], [10.811, 5.287, 4.351], [10.692, 11.81, 9.301], [10.051, 0.86, 10.102], [4.472, 7.44, 7.963], [6.888, 1.237, 12.6], [7.474, 6.15, 5.837], [7.536, 9.197, 8.668], [14.05, 9.903, 3.223], [3.001, 1.127, 9.093]], "Te": [[2.037, 6.897, 11.134], [13.454, 0.325, 8.009], [13.798, 9.484, 13.968], [10.521, 8.254, 2.087], [0.858, 4.622, 10.071], [9.547, 1.529, 5.974], [0.711, 9.064, 9.099], [9.578, 5.387, 0.116], [0.75, 13.697, 6.218], [4.382, 5.914, 12.532], [8.811, 11.268, 2.553], [9.736, 4.758, 8.916], [10.014, 8.955, 6.065], [7.615, 9.042, 12.189], [13.704, 10.317, 7.092], [0.928, 12.497, 9.665], [6.523, 12.787, 10.197], [4.529, 0.389, 1.077], [3.338, 12.951, 3.857], [2.103, 6.84, 1.027], [13.212, 6.803, 7.726], [12.091, 12.589, 4.977], [1.768, 2.895, 2.657], [11.907, 1.312, 14.528], [5.944, 2.635, 4.388], [4.744, 0.015, 5.663], [7.914, 12.564, 6.537], [11.679, 7.74, 9.908], [5.538, 4.448, 0.719], [10.642, 1.816, 2.419], [5.096, 4.661, 8.128], [13.341, 1.868, 4.142], [12.651, 3.878, 11.708], [3.477, 9.897, 11.992], [7.977, 5.049, 11.166], [10.419, 9.182, 12.681], [7.281, 5.207, 3.453], [4.058, 11.28, 7.757], [12.514, 4.093, 7.672], [1.6, 2.896, 14.275], [6.261, 8.205, 0.091], [10.04, 3.3, 12.865], [6.413, 1.916, 8.516], [11.066, 12.249, 1.216], [0.166, 13.547, 1.113], [7.724, 13.85, 3.254], [8.122, 0.999, 1.195]]}}, "structure_relaxed_by_dft": {"cubic_cell_side_angstrom": 14.584, "positions_angstrom": {"Ga": [[6.365, 10.434, 6.953], [4.615, 10.22, 14.478], [2.467, 1.084, 6.777], [11.42, 9.746, 8.227], [13.56, 3.283, 14.129], [4.371, 2.601, 2.216], [2.212, 0.192, 0.029], [2.621, 9.028, 7.47], [11.022, 4.492, 2.132], [0.638, 5.297, 2.516], [3.658, 10.819, 5.14], [9.127, 2.323, 8.402], [7.223, 11.631, 12.622], [9.796, 11.393, 5.129], [5.361, 7.431, 5.652], [1.199, 9.104, 1.492], [12.893, 4.216, 5.089], [10.959, 11.628, 11.745], [6.511, 2.984, 10.983], [3.137, 3.661, 9.53], [4.096, 4.178, 5.638], [8.372, 11.431, 8.918]], "Ge": [[8.27, 14.516, 11.322], [11.889, 0.452, 5.95], [11.996, 7.638, 4.611], [1.956, 11.918, 11.96], [1.138, 0.506, 10.762], [12.421, 9.859, 1.542], [5.006, 6.498, 2.143], [14.582, 11.926, 13.549]], "Se": [[2.957, 14.1, 12.38], [1.927, 3.224, 5.827], [5.942, 12.206, 14.461], [12.831, 13.003, 12.346], [14.57, 5.918, 4.676], [13.185, 5.098, 1.13], [2.965, 10.683, 1.543], [4.25, 3.668, 11.74], [5.86, 9.631, 4.681], [1.993, 9.148, 5.174], [3.686, 6.21, 4.37], [9.271, 13.015, 12.947], [10.771, 5.255, 4.409], [10.693, 11.886, 9.317], [10.067, 0.87, 10.161], [4.485, 7.488, 7.922], [6.864, 1.295, 12.636], [7.433, 6.24, 5.728], [7.469, 9.251, 8.736], [14.144, 9.783, 3.163], [3.04, 1.266, 9.176]], "Te": [[2.012, 7.058, 11.103], [13.322, 0.393, 8.109], [13.926, 9.394, 13.947], [10.51, 8.253, 2.159], [0.863, 4.758, 10.055], [9.523, 1.47, 5.954], [0.724, 9.184, 9.215], [9.556, 5.353, 0.134], [0.737, 13.807, 6.332], [4.495, 6.187, 12.361], [8.873, 11.172, 2.52], [9.985, 4.704, 8.895], [9.95, 8.985, 6.116], [7.712, 9.015, 12.304], [13.698, 10.341, 7.152], [1.05, 12.587, 9.658], [6.555, 12.824, 10.281], [4.53, 0.288, 1.187], [3.027, 13.117, 4.055], [2.108, 6.73, 0.932], [13.093, 6.857, 7.52], [12.07, 12.625, 4.91], [1.727, 2.825, 2.657], [11.864, 1.278, 14.554], [5.911, 2.698, 4.41], [4.664, 0.053, 5.705], [7.895, 12.606, 6.56], [11.682, 7.759, 9.881], [5.451, 4.324, 0.668], [10.644, 1.766, 2.432], [5.147, 4.735, 8.071], [13.34, 1.793, 4.15], [12.646, 3.882, 11.752], [3.689, 9.922, 12.008], [8.135, 5.04, 11.178], [10.543, 9.169, 12.568], [7.199, 5.182, 3.379], [4.038, 11.342, 7.749], [12.684, 4.048, 7.706], [1.583, 2.82, 14.326], [6.383, 8.234, 0.25], [10.024, 3.287, 12.885], [6.477, 2.001, 8.521], [11.148, 12.127, 1.195], [0.234, 13.412, 1.096], [7.85, 13.781, 3.265], [8.019, 1.029, 1.272]]}}, "run_times": ["melt and quench on a learned NEP in LAMMPS, and an anneal on PET-MAD-S 1.6, 6 runs (98 to 102 atoms): 1,112 to 1,339 s each on 4 vCPUs (AMD EPYC).", "r²SCAN+rVV10 relaxation in VASP, 6 runs (98 to 102 atoms): 444 to 1,373 s each on 16 vCPUs (AMD EPYC, Intel Xeon).", "r²SCAN response to a field in VASP, 3 runs (98 to 102 atoms): 1,761 to 3,009 s each on 16 vCPUs (AMD EPYC, Intel Xeon).", "r²SCAN+rVV10 force constants in VASP, 3 runs (98 to 102 atoms): 618 to 972 s each on 16 vCPUs (AMD EPYC, Intel Xeon).", "r²SCAN+rVV10 elastic constants in VASP, 6 runs (98 to 102 atoms): 760 to 1,311 s each on 16 vCPUs (AMD EPYC, Intel Xeon).", "HSE06 levels in VASP, 4 runs (98 to 102 atoms): 152 to 315 s each on 16 vCPUs (AMD EPYC, Intel Xeon).", "r²SCAN optical spectrum in VASP, 4 runs (98 to 102 atoms): 571 to 1,004 s each on 16 vCPUs (AMD EPYC).", "r²SCAN response to a field in VASP, with no result: 140 s on 16 vCPUs (AMD EPYC)."]}